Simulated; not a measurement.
{"formula": "Sn3O4", "space_group": "P2_1/c", "property": "point defect", "of": {"defect": "F on O's site", "site": ["O", "4e", 0.2313, 0.6802, 0.5028]}, "method": {"name": "HSE06 supercell at one k-point, with the atoms relaxed from where r²SCAN+rVV10 left them after a search in PBEsol, and corrected for its size, with r²SCAN+rVV10's changes of energy in a larger supercell of 112 atoms", "program": "VASP 6.6.1, with our DFT code for the band gap and the permittivities, and pydefect 0.10.1 for the correction", "known_error": "Twenty donors' levels were 0.13 eV from measured ones on average, but the eight deeper than 0.1 eV were 0.3 off and the worst 1.2; those tests had no larger supercell and no relaxation in the hybrid."}, "notes": ["Only the nearest neighbours are listed, so longer bonds may be left out. An element's sites are numbered in the order in which the structure lists them.", "The remaining notes are on the crystal's structure and ground state.", "The gap in r²SCAN+rVV10 is typically 20 to 30% too narrow, by our tests."], "caution": "Some of these results are doubtful; see the notes after them.", "structure": {"cell": {"a": 8.142, "b": 4.843, "c": 5.751, "beta": 94.85}, "sites": [["Sn", "2a", 0, 0, 0], ["Sn", "4e", 0.3263, 0.0018, 0.7091], ["O", "4e", 0.0965, 0.1975, 0.7245], ["O", "4e", 0.2313, 0.6802, 0.5028]], "relaxed_in": "r²SCAN+rVV10", "starting_structure": "a calculated one from the Materials Cloud three-dimensional crystals database, as copied in the data set Massive Atomic Diversity"}, "values": {"host_band_gap_eV": 2.51, "stable_charges": [1, -1], "transition_levels": [{"charges": "+1/-1", "above_valence_band_eV": 2.02, "below_conduction_band_eV": 0.49}]}, "ground_state": {"method": "r²SCAN+rVV10", "program": "our DFT code", "energy_above_hull_meV_per_atom": 25, "magnetic_order": "none"}, "notes_on_the_results": {"notes": ["Charges from +1 to −1 were calculated, in a supercell of 56 atoms whose images lie 9.7 Å apart. There, at one mean-value k-point, away from Γ, VASP relaxed 20 defect structures with PBEsol, and then, with r²SCAN+rVV10, the best at each charge that the defect held. A relaxation stops, often at its first step in the second functional, once it is predicted to gain under 4 meV more in the first or 8 meV in the second, and that gain is counted. One that runs out of steps may have up to 50 meV left. The size correction (after Kumagai and Oba) uses a static permittivity of 10.6 to 11.9 by axis. Each of two sites of O had its own search through the charges. The numbers here are for the site O2, on which the defect costs least in r²SCAN+rVV10, to within 0.05 eV, at a charge of −1.", "VASP then relaxed the perfect cell and four of the defect's structures in HSE06, on the same lattice but without dispersion forces. The perfect cell's atoms moved by up to 0.02 Å, which gained 0.03 eV, and the defect's structures were given the same moves beforehand. The valence-band top is the perfect cell's highest level, moved by r²SCAN's step from its k-point to the true top. The gap of 2.51 eV is HSE06's by our DFT code on r²SCAN's structure, plus the 0.02 eV by which relaxing widened it at the cell's k-point. These values leave out spin–orbit coupling, which hardly changes the ground state's gap.", "With r²SCAN+rVV10, VASP also relaxed the states that are stable or nearly so in a larger supercell, of 112 atoms whose images lie 12.7 Å apart, and corrected them likewise. That changed their energies by 0.00 eV at +1, +0.03 eV at 0 and −0.01 eV at −1. HSE06 wasn't run in that cell, and its energies at those charges are given the same changes.", "As the Fermi level rises through the gap, the defect's charge goes from +1 to −1. (+1/−1) lies 2.02 eV above the valence-band top and 0.49 eV below the conduction-band bottom. It takes more than one electron at once (negative U), and there the charge 0 lies 0.18 eV higher.", "Counting from the valence-band top, the study from r²SCAN+rVV10's energies, in HSE06's gap of 2.49 eV on r²SCAN's structure, has (+1/−1) at 1.98 eV.", "At a charge of +1, it has 3 Sn at 2.23 to 2.31 Å and 1 O at 2.61 Å, where O had 3 Sn at 2.06 to 2.10 Å and 1 O at 2.61 Å. At a charge of −1, it has 1 Sn at 2.07 Å, where O had 3 Sn at 2.06 to 2.10 Å (of which 2 Sn are now 2.73 to 3.11 Å away), and lies 1.8 Å off the site.", "The defect's own relaxation in HSE06 gained 0.01 eV at +1, 0.01 eV at 0 and 0.04 eV at −1.", "The following capture's numbers are only for information, and aren't settled, since one of its two states isn't counted as stable. At a charge of −1 the defect can capture a hole from the valence-band top, which frees 1.83 eV. The atoms then rearrange, by 14.2 amu^½ Å in mass-weighted distance, and give 1.24 eV to phonons, so the emission peaks at 0.60 eV. Of that relaxation, 0.17 eV is the correction for the cell's size, mostly for the ions' polarisation beyond it. The motion and its forces are only those within the cell. An atom moves by 1.5 Å or more, so that distance is too long if a like site lies nearer. By the forces that set off that motion, the phonons' mean energy is 30 meV, and so the Huang–Rhys factor is 41. That makes the band 0.45 eV wide at half its height in the cold, and 0.63 eV at 300 K. The two states' parabolas cross 0.07 eV up, which is the classical barrier to capture without light. Any error in HSE06's gap passes into these energies. This capture is at the level (0/−1), 1.83 eV above the valence-band top and 0.67 eV below the conduction-band bottom. That isn't among the levels above, since the state at a charge of 0 misses being stable by 0.18 eV where it comes nearest. In that state, with one unpaired electron and 41% of the atoms' spin on one Sn, it has 3 Sn at 2.12 to 2.58 Å, where O had 3 Sn at 2.06 to 2.10 Å.", "At a charge of −1 the extra electrons spread widely from each of the search's usual starting structures that settled in PBEsol, whose conduction band lies too low. So four distorted starting structures were relaxed again at a k-point where that band lies 0.45 eV higher. The lowest structure that kept those electrons localised was relaxed in r²SCAN+rVV10 at the usual k-point, and kept them there too.", "The levels on the other site are only for information, and are from r²SCAN+rVV10's energies in the first supercell, counted from HSE06's valence-band top. On O1 it costs 0.15 eV less in mid-gap, and has (+1/0) shallow, about 0.058 eV from the conduction-band bottom by a hydrogen-like model.", "HSE06 often makes so wide a gap too narrow, by a few tenths of an eV or, in the widest, by over 2 eV, so levels may lie further from one edge or both than is given, and one just inside the true gap may be missed."]}, "run_times": {"this_property": ["Our DFT code, r²SCAN single point, 2 runs (14 atoms): 6 s (48 k-points) and 15 s (160 k-points) on 4 vCPUs.", "Our DFT code, r²SCAN single point with band energies, 4 runs (14 atoms): from 7 s (48 k-points, bands at 24 k-points) to 20 s (48 k-points, bands at 97 k-points) on 4 vCPUs, summing to 46 s.", "Our DFT code, HSE06 single point with band energies (14 atoms, 48 k-points, bands at 7 k-points): 1.8 min on 16 vCPUs (AMD EPYC).", "Our DFT code, r²SCAN DFPT Γ-point phonons, permittivity and Born charges with their ground state (14 atoms, 72 k-points, further k-points of its own for the field's response): 45 s on 16 vCPUs (AMD EPYC).", "pydefect, finite-size charge corrections, 33 runs: 2 to 4 s each on 4 vCPUs, summing to 84 s.", "Its runs, timed or not, include those on the perfect crystal, and the semilocal search for the defect's structures."]}}